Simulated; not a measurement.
{"formula": "YMg6Ni6", "space_group": "Immm", "property": "optical response and colour of a metal", "method": {"name": "r²SCAN", "program": "dft", "known_error": "In our tests on 21 metals, its reflectance near 633 nm missed the measured one by 4 percentage points in the median, but by 19 to 28 in copper, TiN and AuAl₂, and in an earlier test by 38 in VN."}, "notes": ["The spectrum is that of independent particles, without local fields or spin–orbit coupling. The free electrons' damping isn't calculated, but taken as 0.1 eV. The transitions between bands are smeared by 0.1 eV, and their lifetimes, which would smooth peaks and dips, are left out.", "A reflectance is a flat surface's at normal incidence, and the colour is that of its mirror reflection in daylight. They and ε are means over polarisations. The film is free-standing and has that mean ε, and the sunlight is AM1.5G. The sphere is far smaller than the wavelength, and a value for a range is a mean over photon energy. The dip is the lowest clear local minimum from 390 to 750 nm, and its place is only rough.", "The lowest plasmon is taken as the first energy at which ε₁ rises through zero with an ε₂ under 2, or under 5 if that zero is sharp. The strongest peak of energy loss can lie far higher. Over 8 eV ε₁ often grazes zero, so the plasmon can be many eV wide, and another zero could have counted. Its energy hasn't been tested against measurement."], "values": {"unscreened_plasma_energy_of_free_electrons_eV": 3.74, "least_unscreened_plasma_energy_over_polarisations_eV": 3.0, "polarisation_of_plasmon_and_onset": "along b", "lowest_plasmon_eV": 12.33, "interband_onset_eV": null, "reflectance_percent": {"450 nm": 49, "550 nm": 56, "633 nm": 65, "650 nm": 66}, "permittivity_at_633_nm": {"ε1": -9.7, "ε2": 15}, "dip_in_reflectance": {"wavelength_nm": 490, "reflectance_percent": 46}, "interband_ε2": {"0.5 eV": 86, "0.75 eV": 48, "1 eV": 35, "1.25 eV": 29, "1.5 eV": 27, "2 eV": 14, "3 eV": 14, "5 eV": 4.1}, "plasmonic_quality_−ε1/ε2_at_633_nm": 0.64, "colour_CIELAB": {"L*": 80, "a*": 6, "b*": 7, "C*": 10}, "sunlight_absorbed_by_an_opaque_piece_percent": 35, "daylight_through_a_10_nm_film_percent": 33, "width_of_hyperbolic_range_eV": 0.0, "absorption_of_a_small_sphere_in_water_um2_per_um3": {"400 to 700 nm": 19, "700 to 1350 nm": 4.7}, "mean_interband_ε2_from_800_to_2500_nm": 41}, "structure": {"cell": {"a": 5.083, "b": 8.719, "c": 8.937}, "sites": [["Y", "2a", 0, 0, 0], ["Mg", "4g", 0, 0.3343, 0], ["Mg", "4i", 0, 0, 0.3471], ["Mg", "4j", 0.5, 0, 0.1904], ["Ni", "4h", 0, 0.2697, 0.5], ["Ni", "8k", 0.25, 0.25, 0.25]], "relaxed_in": "r²SCAN", "starting_structure": "a calculated one from the Alexandria database"}, "ground_state": {"method": "r²SCAN", "program": "dft", "energy_above_hull_meV_per_atom": 82, "magnetic_order": "none"}, "notes_on_the_results": {"notes": ["The free electrons' plasma energy is 3.74 eV (3.0 along a, 4.9 along b and 3.0 along c). The plasmon is given for light polarised along b, where the crystal conducts best. That polarisation's ε₁ first rises through zero at 2.50 eV, but with an ε₂ of 11 that is too damped to count as a plasmon. The lowest zero that is sharp, or has little loss, is the plasmon at 12.33 eV.", "Up to 8 eV, the mean ε₂ of the transitions between bands has a local peak of 16 at 2.9 eV. For light polarised along b, the ε₂ of the transitions between bands is already over 1 at 0.3 eV, the lowest energy that is looked at, so no onset is given. A clear window, in which it stays under 1 just above the plasmon, is looked for only where the plasmon lies under 5 eV.", "At 633 nm, depending on the polarisation, it reflects 65% along a, 62% along b and 68% along c, a contrast of 6 points.", "Between 0.5 and 5 eV, a small sphere of it in water absorbs with its most prominent peak at 2.40 eV, where its cross-section for each volume is 24 μm² per μm³ and ε is −2.5 + 9.6i for the polarisation that absorbs most. By 5 eV that cross-section has risen further, to 129. The sphere's plasmon needs ε₁ near −3.5 and a small ε₂.", "From 2.50 eV to 2.80 eV, ε₁ is negative for one polarisation and positive for another. But to count as hyperbolic it has to be larger in size than ε₂ in both, and no such range is 0.05 eV wide. Within that stretch it comes nearest at 2.60 eV, where ε is −1.9 + 12i along a, 1.9 + 14i along b and −1.3 + 11i along c."]}, "run_times": {"this_property": ["r²SCAN single point with independent-particle optics (13 atoms, 320 k-points, 80-point k-mesh for the optics, 187 bands, k·p interpolation between the k-points): 2.9 min on 4 vCPUs (Intel Xeon)."]}}